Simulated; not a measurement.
{"formula": "K2MoI2Cl4", "space_group": "C2/m", "property": "effective masses", "method": {"name": "r²SCAN+U+rVV10 without spin–orbit coupling or phonons, as the bare bands' conductivity masses, averaged over each edge's carriers at 300 K", "program": "The DFT code and BoltzTraP2 26.3.1"}, "notes": ["A carrier's mass is the harmonic mean over directions.", "The distance to the next band is the least at one k-point, among the states within 0.1 eV of the edge.", "Spin–orbit coupling on its heavy atoms can change the masses markedly.", "The moments are held in their order, which a real crystal may have lost at 300 K. Another order, even of nearly the same energy, can halve or double a heavy mass.", "Values are capped at 50 mₑ. A heavier mass is only rough, and the interpolation's noise can make it far too light.", "These masses can depend strongly on the U, and with the same U two codes differed by a quarter in one of our tests. Real carriers in such a crystal may hop as small polarons, which are left out.", "The remaining notes are on the crystal's structure and ground state.", "r²SCAN+U+rVV10 can choose the wrong magnetic order, or give one to a crystal that really has none."], "caution": "Some of these results are doubtful; see the notes after them.", "values": {"electron_mass_mₑ": 3.2, "electron_masses_by_direction_mₑ": {"along b": 1.5, "along c": 3.6, "normal to the bc plane": "over 50"}, "electron_density_of_states_mass_mₑ": 3.8, "effective_density_of_conduction_states_at_300_K_per_cm3": 1.9e+20, "distance_to_the_next_conduction_band_of_its_spin_eV": 1.13, "hole_mass_mₑ": 3.2, "hole_masses_by_direction_mₑ": {"at 23° from [101]": 1.9, "along b": 3.2, "at 13° from [10−1]": 10}, "hole_density_of_states_mass_mₑ": 3.1, "effective_density_of_valence_states_at_300_K_per_cm3": 1.4e+20, "distance_to_the_next_valence_band_of_its_spin_eV": 0.04}, "structure": {"cell": {"a": 12.993, "b": 7.074, "c": 7.261, "beta": 123.14}, "sites": [["K", "4i", 0.2503, 0, 0.8045], ["Mo", "2a", 0, 0, 0], ["I", "4i", 0.2534, 0, 0.3221], ["Cl", "8j", 0.032, 0.2377, 0.8035]], "relaxed_in": "r²SCAN+U+rVV10 (U = 2.7 eV on Mo)", "starting_structure": "a calculated one from the Alexandria database"}, "ground_state": {"method": "r²SCAN+U+rVV10", "program": "dft", "energy_above_hull_meV_per_atom": 98, "magnetic_order": "antiferromagnetic"}, "notes_on_the_results": {"notes": ["Electrons: 1.48 mₑ along b, 3.60 along c and 1600 normal to the bc plane, with a harmonic mean of 3.15. Their density-of-states mass, with all bands and valleys, is 3.82 mₑ. At the edge's own wavevector, the next band of its spin lies 1.14 eV higher. Among the states within 0.1 eV of the edge, that vertical distance falls to about 1.13 eV.", "The magnetic cell is twice as large as the crystal's primitive cell. That folds the bands, so the next band can be the same one, brought from another wavevector.", "The remaining notes are on the crystal's structure and ground state.", "The gap in r²SCAN+U+rVV10 may be too narrow, but a U on Mo or W can also open a gap in a crystal that is really a metal."], "on_the_method": {"known_error": "We have no test on magnets or on bands as narrow as its electrons' and holes', whose masses depend strongly on the functional and the U, and whose real carriers often hop as small polarons."}}, "run_times": {"this_property": ["r²SCAN+U+rVV10 single point with band energies, 5 runs (18 atoms, 72 k-points, spin-polarised): from 27 s (bands at 33 k-points) to 2.4 min (bands at 320 k-points) on 16 vCPUs, summing to 8.0 min.", "BoltzTraP2, band interpolation and Boltzmann transport (18 atoms, 16 bands, 477 irreducible k-points): 4 s on 4 vCPUs (Intel Xeon).", "Together these used 2.1 vCPU-hours."]}}